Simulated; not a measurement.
{"reaction": "TiCp2H2 → TiCp2H + H", "what": "Loss of H from bis(cyclopentadienyl)dihydridotitanium as a radical, in the gas", "ligands": {"Cp": "cyclopentadienyl"}, "about": "Each species is calculated as one uncharged molecule in vacuum, in its lowest form found, whatever its form in a real solid, liquid or vapour. Molecules are chosen to fill series, and some have never been made.", "series": ["Loss of H from MCp2H2 as a radical, in the gas", "Loss of X from TiCp2X2 as a radical, in the gas", "Loss of H from TiHₙCp₄₋ₙ as a radical, in the gas"], "method": {"program": "The DFT code, in Gaussian basis sets, with all electrons and scalar relativity (X2C).", "structures": "Shapes, conformers and spins were searched with the learned potential OrbMol-v2. The lowest few of each spin were then relaxed in PBE0-D3(BJ), which also gave the harmonic vibrations. That used x2c-TZVPPall on C and H, and the energies' basis on other atoms.", "energies": "Single points on those structures, each with a search for lower electronic states, in x2c-TZVPPall (quadruple zeta from K on) with added diffuse functions, and with no counterpoise correction. Open shells are unrestricted, and so is a singlet where that lowers it. Each species has the spin that is lowest in ωB97M-V, which is the main method. ωB97M(2) is a double hybrid. Its second-order term can fail badly for a partly filled d shell, above all in the first row.", "CCSD(T)": "On restricted Hartree–Fock orbitals, in x2c-TZVPPall, plus MP2's change on going to x2c-QZVPPall with added diffuse functions. Hf to Hg instead have cc-pwCVTZ-PP and cc-pwCVQZ-PP, with core potentials. The valence is correlated, with any shells just under it, and the rest is frozen. It isn't extrapolated to a complete basis.", "thermal_terms": "An ideal gas at 1 bar, of rigid rotors with PBE0-D3(BJ)'s unscaled harmonic vibrations. The entropy of modes under about 100 cm⁻¹ is damped by Grimme's formula. Only one conformer counts, so entropies and free energies of floppy molecules are rough. All the methods share these terms, and the spin–orbit shift.", "charges_and_bond_orders": "Intrinsic charges and spin populations come from the DFT code's own form of intrinsic atomic orbitals, and bond orders are Wiberg–Mayer indices in similar orbitals.", "spin_orbit_coupling": "Only degenerate radicals' first-order lowering is counted, from their PBE0 orbitals, or for a free atom from the DFT code's built-in PBE atom."}, "check_against_measurements": "This reaction counts as unchecked, as the check had too few cases like it. On 30 measured transition metals' bond enthalpies (nearly all to F, Cl or methyl, and none of them to Zr or Hf), ωB97M-V is off by a mean of 18 kJ/mol (4.8%), and passes the marks that were set beforehand.", "check_of_the_search": "Of 139 random reactions that were searched again, with 2.5 times the effort and other random starts, 0 of 263 species and 2 of 32 saddles came out over 4 kJ/mol lower. The largest fall in a barrier was 41 kJ/mol (13%). The reaction enthalpies moved by a mean of 0.1 kJ/mol (0.04%). That leaves out 1 whose repeat hadn't ended.", "products_less_reactants": {"enthalpy_at_298_K_kJ_per_mol": {"ωB97M-V": 213.9, "PBE0-D3(BJ)": 210.4, "r²SCAN-D4": 228.9, "ωB97M(2)": 232.7, "CCSD(T)": 238.7}, "agreement": "The 5 values agree on its sign. They span 28 kJ/mol, or 13% of ωB97M-V's.", "its_parts_kJ_per_mol": {"ωB97M-V electronic energy": 229.1, "spin–orbit shift": 0.0, "PBE0-D3(BJ) zero-point energy": -21.5, "heating to 298 K": 6.3}, "PBE0-D3(BJ)_entropy_at_298_K_J_per_mol_K": 118, "ωB97M-V_Gibbs_energy_at_1_bar_kJ_per_mol": {"298 K": 179, "500 K": 155, "700 K": 131}, "D3(BJ)_dispersion's_part_of_PBE0's_value_kJ_per_mol": 5.0}, "the_broken_bond_in_PBE0-D3(BJ)": {"ligand": "H", "distances_Å": {"Ti–H": 1.702}, "bond_order": 0.78, "relaxed_force_constant_N_per_m": 160, "ligand's_intrinsic_charge_e": -0.26, "ligand's_Bader_charge_e": -0.44, "electronic_energy_to_part_the_unrelaxed_fragments_kJ_per_mol": 240, "their_relaxation_afterwards_kJ_per_mol": {"the rest": -14, "the ligand": 0}}, "ceilings_on_the_rate": {"method": "A rough ceiling, as no path was searched: the equilibrium constant, times the rate at which the two products would rejoin if every collision of hard spheres 5 Å across did so, and at most kT/h. A barrier to rejoining, a change of spin or the need to line up makes the real rate lower, perhaps by powers of ten. It's the forward rate alone, in the high-pressure limit, so a small molecule at a reactor's pressure can be far slower, and a surface far faster. The rates aren't checked against measurements, and an error of 10 kJ/mol changes one 8-fold at 300 °C. The methods share their entropies, whose error can be tenfold too, and isn't in the spread.", "200 °C": {"log10_of_the_rate_per_s": {"ωB97M-V": -6.9, "PBE0-D3(BJ)": -6.5, "r²SCAN-D4": -8.5, "ωB97M(2)": -9.0, "CCSD(T)": -9.6}, "spread_across_methods_in_powers_of_ten": 3.1, "in_ωB97M-V": {"set_by": "the products' parting", "ΔH_kJ_per_mol": 216, "log10_of_the_prefactor_of_exp(−ΔH/RT)_per_s": 16.9}}, "300 °C": {"log10_of_the_rate_per_s": {"ωB97M-V": -2.8, "PBE0-D3(BJ)": -2.5, "r²SCAN-D4": -4.2, "ωB97M(2)": -4.5, "CCSD(T)": -5.1}, "spread_across_methods_in_powers_of_ten": 2.6, "in_ωB97M-V": {"set_by": "the products' parting", "ΔH_kJ_per_mol": 217, "log10_of_the_prefactor_of_exp(−ΔH/RT)_per_s": 16.9}}, "400 °C": {"log10_of_the_rate_per_s": {"ωB97M-V": 0.1, "PBE0-D3(BJ)": 0.3, "r²SCAN-D4": -1.1, "ωB97M(2)": -1.4, "CCSD(T)": -1.9}, "spread_across_methods_in_powers_of_ten": 2.2, "in_ωB97M-V": {"set_by": "the products' parting", "ΔH_kJ_per_mol": 217, "log10_of_the_prefactor_of_exp(−ΔH/RT)_per_s": 16.9}}}, "species": [{"species": "TiCp2H2", "name": "bis(cyclopentadienyl)dihydridotitanium", "formula": "C10H12Ti", "spin": "singlet", "starts_relaxed": {"by the learned potential": 32, "by DFT, until clearly higher": 1}, "in_PBE0-D3(BJ)": {"bonds_to_the_centre": [{"ligand": "Cp", "count": 2, "binds": "by 5 of its 5 possible donor atoms", "distances_Å": {"Ti–C": [2.314, 2.341, 2.349, 2.361, 2.372]}, "sum_of_those_bonds'_orders": 1.24, "ligand's_intrinsic_charge_e": -0.26}, {"ligand": "H", "count": 2, "distances_Å": {"Ti–H": 1.701}, "bond_order": 0.78, "relaxed_force_constant_N_per_m": 160, "ligand's_intrinsic_charge_e": -0.26}], "angles_degrees": {"Cp–Ti–Cp": [141], "Cp–Ti–H": [103], "H–Ti–H": [98]}, "centre's_charge_e": {"intrinsic": 1.04, "Bader": 1.73}, "dipole_moment_D": 1.85, "highest_filled_level_eV": -6.95, "orbital_gap_eV": 5.24, "zero_point_energy_kJ_per_mol": 480.0, "entropy_at_298_K_J_per_mol_K": 418, "strongest_harmonic_infrared_bands_[cm⁻¹,km/mol]": [[312, 55], [796, 65], [838, 147], [1666, 185], [1707, 168]], "atoms_Å": "Ti 0.000 0.000 0.000; C 2.148 -0.881 0.426; C 1.263 -1.958 0.227; C 0.783 -1.879 -1.101; C 1.400 -0.769 -1.722; C 2.236 -0.152 -0.778; H 2.643 -0.629 1.350; H 0.995 -2.703 0.956; H 0.085 -2.560 -1.564; H 1.240 -0.441 -2.737; H 2.811 0.748 -0.927; C -2.096 1.016 0.378; C -1.270 1.945 -0.282; C -0.961 1.417 -1.557; C -1.626 0.175 -1.686; C -2.319 -0.072 -0.491; H -2.464 1.098 1.388; H -0.929 2.886 0.115; H -0.344 1.888 -2.306; H -1.589 -0.477 -2.545; H -2.887 -0.959 -0.255; H -0.602 -0.871 1.331; H 0.751 1.256 0.869"}}, {"species": "TiCp2H", "name": "bis(cyclopentadienyl)hydridotitanium", "formula": "C10H11Ti", "spin": "doublet", "⟨S²⟩_in_ωB97M-V": 0.754, "starts_relaxed": {"by the learned potential": 32, "by DFT, until clearly higher": 1}, "in_PBE0-D3(BJ)": {"bonds_to_the_centre": [{"ligand": "Cp", "count": 2, "binds": "by 5 of its 5 possible donor atoms", "distances_Å": {"Ti–C": [2.327, 2.336, 2.345, 2.371, 2.376]}, "sum_of_those_bonds'_orders": 1.18, "ligand's_intrinsic_charge_e": -0.37}, {"ligand": "H", "count": 1, "distances_Å": {"Ti–H": 1.742}, "bond_order": 0.76, "relaxed_force_constant_N_per_m": 148, "ligand's_intrinsic_charge_e": -0.34}], "angles_degrees": {"Cp–Ti–Cp": [145], "Cp–Ti–H": [107]}, "centre's_charge_e": {"intrinsic": 1.08, "Bader": 1.59}, "centre's_intrinsic_spin_population": 1.03, "dipole_moment_D": 1.58, "highest_filled_level_eV": -5.17, "orbital_gap_eV": 3.6, "zero_point_energy_kJ_per_mol": 458.5, "entropy_at_298_K_J_per_mol_K": 421, "strongest_harmonic_infrared_bands_[cm⁻¹,km/mol]": [[814, 180], [824, 85], [1036, 18], [1044, 31], [1611, 272]], "atoms_Å": "Ti 0.000 0.000 0.000; C 2.043 0.629 0.941; C 1.778 -0.706 1.324; C 1.797 -1.497 0.153; C 2.081 -0.654 -0.942; C 2.232 0.657 -0.459; H 2.096 1.479 1.603; H 1.607 -1.056 2.330; H 1.611 -2.557 0.098; H 2.126 -0.959 -1.976; H 2.436 1.534 -1.055; C -2.164 0.503 0.843; C -1.261 1.401 1.436; C -0.696 2.190 0.409; C -1.255 1.777 -0.822; C -2.163 0.729 -0.550; H -2.728 -0.261 1.355; H -1.027 1.466 2.488; H 0.034 2.973 0.541; H -1.037 2.197 -1.792; H -2.740 0.182 -1.277; H -0.685 -1.436 -0.709"}}, {"species": "H", "name": "hydrogen atom", "formula": "H", "smiles": "[H]", "spin": "doublet", "⟨S²⟩_in_ωB97M-V": 0.75}], "run_times": ["search over shapes, conformers and spins, with the learned potential OrbMol-v2, 2 runs (22 to 23 atoms): 224 s each on 4 vCPUs (AMD EPYC).", "PBE0-D3(BJ) relaxations and vibrations, in the DFT code, 2 runs (22 to 23 atoms): 199 to 487 s each on 8 vCPUs (AMD EPYC).", "single points in four functionals, with PBE0's charges and bond orders, in the DFT code, 2 runs (22 to 23 atoms): 399 to 549 s each on 8 vCPUs (AMD EPYC).", "PBE0-D3(BJ) relaxations and vibrations, in the DFT code (1 atoms): 4 s on 4 vCPUs (Intel Xeon).", "single points in four functionals, with PBE0's charges and bond orders, in the DFT code (1 atoms): 7 s on 4 vCPUs (Intel Xeon).", "CCSD(T) in a triple-zeta basis, and MP2 in a quadruple-zeta one, in the DFT code, 2 runs (22 to 23 atoms): 25 to 143 s each on one H200.", "CCSD(T) in a triple-zeta basis, and MP2 in a quadruple-zeta one, in the DFT code (1 atoms): 2 s on 4 vCPUs (AMD EPYC).", "PBE0-D3(BJ) single points of the two unrelaxed fragments, in the DFT code (22 atoms): 35 s on 8 vCPUs (AMD EPYC)."]}